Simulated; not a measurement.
{"formula": "Na3Sr3Sb2P", "space_group": "P-62m", "property": "orbital make-up of the electronic states", "method": {"name": "r²SCAN+rVV10, with Löwdin's projections of the states", "program": "our DFT code", "known_error": "In our tests on 61 crystals, our DFT code and VASP agreed within 0.05 eV on a centre and 1 point on a share nine times in ten, but another choice of orbitals often changes a share by 10 to 60% of itself, and typically moves a centre by 0.1 eV, or by 0.3 for an early metal's d and 0.7 for a metal's p."}, "notes": ["Our DFT code projects the states on free atoms' orbitals, made orthogonal by Löwdin's method, and our own script averages over energy, so counts and shares are approximate.", "A shell's centre is the mean energy of the middle 80% of its filled states, over all its element's atoms, and its marks are the means around their 10% and 90% points. Its count includes its share of the bonds, so a formally empty shell has one too.", "Energies are from the valence-band top, and states are counted down to −17 eV. A shell may have gaps between its marks, so its centre is a mean and needn't be a level. Weight in a distant band can pull a mark far out, and the centre too.", "The shares of the highest filled and the lowest empty state are means over any states that are degenerate with them. Those within 0.3 eV can differ, since a flatter band nearby can outweigh that state.", "The rest of the states lies in shells that aren't named, such as most elements' outer s, or in no orbital, as between the atoms. Most metals' empty p shells aren't projected on, so their neighbours' counts and shares take in part of that weight.", "The empty d shell of Sr is projected on for the shares, and not for the counts.", "The d shell of Sr is wide enough to take in part of the neighbours' states, so its weight in the filled states can be too high.", "These states are calculated without spin–orbit coupling, which would split Sb 5p.", "The remaining notes are on the crystal's structure and ground state.", "The gap in r²SCAN+rVV10 is typically 20 to 30% too narrow, by our tests."], "values": {"filled_shells": {"Sb 5s": {"electrons_per_atom": 1.8, "centre_eV": -8.02, "lower_mark_eV": -8.3, "upper_mark_eV": -7.3}, "Sb 5p": {"electrons_per_atom": 4.9, "centre_eV": -1.11, "lower_mark_eV": -2.2, "upper_mark_eV": -0.4}, "P 3p": {"electrons_per_atom": 4.8, "centre_eV": -1.19, "lower_mark_eV": -2.1, "upper_mark_eV": -0.6}}, "shares_within_0.3_eV_of_the_valence_band_top_percent": {"Sb 5p": 77, "Sr 4d": 15, "P 3p": 5, "the rest": 3}, "shares_within_0.3_eV_of_the_conduction_band_bottom_percent": {"Sr 4d": 82, "Sb 5p": 2, "P 3p": 1, "Sb 5s": 1, "the rest": 15}, "shares_of_the_highest_filled_state_percent": {"Sb 5p": 87, "Sr 4d": 9, "P 3p": 2, "the rest": 3}, "shares_of_the_lowest_empty_state_percent": {"Sr 4d": 87, "the rest": 13}}, "structure": {"cell": {"a": 8.049, "c": 4.729}, "sites": [["Na", "3f", 0.2313, 0, 0], ["Sr", "3g", 0.6032, 0, 0.5], ["Sb", "2c", "1/3", "2/3", 0], ["P", "1b", 0, 0, 0.5]], "relaxed_in": "r²SCAN+rVV10", "starting_structure": "a calculated one from the Open Quantum Materials Database"}, "ground_state": {"method": "r²SCAN+rVV10", "program": "our DFT code", "energy_above_hull_meV_per_atom": 17, "magnetic_order": "none"}, "run_times": {"this_property": ["Our DFT code, r²SCAN+rVV10 single point with density of states, 2 runs (9 atoms, 96 k-points, 768-point k-mesh for the density of states): 10 to 34 s each on 16 vCPUs.", "Of these, the runs added for the analysis of the shells (methods run: r²SCAN+rVV10) used 2.7 vCPU-minutes.", "Of these, the runs added for the analysis of the band edges (methods run: r²SCAN+rVV10) used 9.1 vCPU-minutes.", "A calculation may also rest on runs that weren't added for it."]}}